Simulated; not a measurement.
{"formula": "K2CuMnCl5", "space_group": "Cmc2_1", "property": "altermagnetism and spin splitting", "method": {"name": "r²SCAN+U+rVV10 (U = 1.7 eV on Mn)", "program": "dft", "known_error": "Its classing of a given order agreed with a second analysis for all 137 antiferromagnets in our tests, and r²SCAN overstated the largest splitting by 40% in the one metal that we set against photoemission (Yang et al., arXiv:2405.12575)."}, "notes": ["These values belong to the calculated collinear order, which may well not be the real one, and another order would have others.", "The remaining notes are on the crystal's structure and ground state.", "r²SCAN binds monovalent Cu in halides too weakly against divalent Cu and the metal, by 0.3 to 0.5 eV for each Cu atom in our tests against measurement. So it makes the real CuCl, CuBr and CuI unstable, and halides with less Cu too stable.", "In our tests on five chlorides and bromides, the gap in r²SCAN with a U was up to 1.5 eV too narrow.", "r²SCAN+U+rVV10 can choose the wrong magnetic order, or give one to a crystal that really has none."], "caution": "Some of these results are doubtful; see the notes after them.", "structure": {"cell": {"a": 3.898, "b": 17.725, "c": 12.458}, "sites": [["K", "4a", 0, 0.1143, 0], ["K", "4a", 0, 0.1287, 0.3762], ["Cu", "4a", 0, 0.4531, 0.247], ["Mn", "4a", 0, 0.2061, 0.6748], ["Cl", "4a", 0, 0.0612, 0.6542], ["Cl", "4a", 0, 0.2907, 0.0384], ["Cl", "4a", 0, 0.3054, 0.314], ["Cl", "4a", 0, 0.345, 0.6857], ["Cl", "4a", 0, 0.5012, 0.4114]], "relaxed_in": "r²SCAN+U+rVV10 (U = 1.7 eV on Mn)", "starting_structure": "a calculated one from the Alexandria database"}, "values": {"is_altermagnet": true, "largest_spin_moment_within_a_sphere_μB": 4.46, "wave_type": "d", "mean_splitting_in_the_top_1_eV_of_filled_states_eV": 0.001, "mean_splitting_in_the_bottom_1_eV_of_empty_states_eV": 0.001, "largest_splitting_in_those_filled_states_eV": 0.006, "is_clearly_below_other_sorts_of_order": false, "best_other_order_less_best_altermagnet_meV_per_magnetic_atom": -0.1}, "ground_state": {"method": "r²SCAN+U+rVV10", "program": "dft", "energy_above_hull_meV_per_atom": 17, "magnetic_order": "antiferromagnetic", "kind_of_order_is_decided_in_this_method": false}, "notes_on_the_results": {"notes": ["In the calculated order, spins are parallel out to 3.90 Å, and opposed in all of the Mn–Mn pairs at 6.71 Å and in none at 7.80 Å. The real crystal's pattern can be another.", "It is an altermagnet, of d-wave type. No translation or inversion takes one spin's atoms to the other's, but a twofold screw rotation does. So the two spins' bands are split, with a sign that changes across two surfaces through Γ. Of the orders that were searched, the best that isn't an altermagnet lies within 0.5 meV per Mn of it, which is too close to rank. That compares the best order of each sort on the structure and k-points of the search's rougher runs, and so leaves out what each gains by relaxing. The two oppose about the same shares of the near pairs of spins, so a list of orders by those shares may show them as one. An order that alternates from cell to cell is no altermagnet. For each of the 5 distinct ways to double the cell, the one that is most like this order was also run, with no atom moved from this order's own relaxed structure. The lowest of those, which alternates across the (010) planes, lies within 0.5 meV per Mn of it, which is too close to rank. The energy that is given for the best other order counts the lowest of the doubled cells too.", "The splittings leave out spin–orbit coupling, and are between each band and the same band of the other spin at its k-point. A mean splitting is over a mesh of 251 k-points that is skewed to keep off the planes where symmetry allows no splitting. The largest splitting found in the top 1 eV of the filled states is 0.006 eV, between −0.79 and −0.78 eV from the valence top, at a point near k = (0.39, 0.59, 0.39). Bands are paired in order of energy, which understates a splitting where they cross. Here k is in the reciprocal axes of the conventional cell.", "The remaining notes are on the crystal's structure and ground state.", "The magnetic order is undecided, since the lowest states are too close to rank with confidence.", "The gap depends on the order: in r²SCAN+U+rVV10 and on the same k-points, another state, with a net moment of 5.0 μB per formula unit, has a gap that is 0.07 eV narrower."]}, "run_times": {"this_property": ["r²SCAN+U+rVV10 single point with band energies (18 atoms, 120 k-points, bands at 125 k-points, spin-polarised): 41 s on 16 vCPUs (AMD EPYC).", "r²SCAN+U+rVV10 single point, 6 runs (spin-polarised): from 21 s to 2.0 min (both of those: 36 atoms, 40 k-points) on 16 vCPUs, summing to 6.6 min.", "Together these used 1.9 vCPU-hours."]}}